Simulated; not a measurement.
{"formula": "Ag2P2O5F2", "space_group": "C2/c", "property": "Seebeck coefficient against doping and temperature", "of": {"carriers": "holes"}, "method": {"name": "Boltzmann equation at a constant relaxation time, on r²SCAN's bands with spin–orbit coupling and without rVV10", "program": "The DFT code and BoltzTraP2 26.3.1", "known_error": "In our only tests with gaps over 1 eV in r²SCAN, on three oxides and TiCoSb, whose gaps reach 2.2 eV, it fell short of all 14 measured coefficients, typically by a third."}, "notes": ["BoltzTraP2 interpolated the bands from 135 k-points that symmetry leaves distinct, and misses further points near the edges by about 1 meV.", "Each mass is that of one parabolic band with as many holes and the same conductivity or Seebeck coefficient.", "The values without an axis are for grains of all orientations side by side. In so low a symmetry the axes are the conductivity's principal ones, which are found anew at each doping and temperature.", "While one sign of carrier conducts, the coefficient depends on how the relaxation time changes with energy, and not on its length. The second set of values has scattering in proportion to the density of states, which in doped crystals missed measurements by more, nearly always falling short, and sometimes had the wrong sign.", "Doping only moves the Fermi level in the static crystal's bands, which is crude at 10²¹ per cm³. Phonon drag and polarons are left out, and whether the crystal can be so doped or so heated isn't calculated.", "The remaining notes are on the crystal's structure and ground state.", "r²SCAN+rVV10 puts Cu's and Ag's filled d levels too high, so such a compound's gap is typically 0.8 to 1.5 eV too narrow, and can close."], "caution": "Some of these results are doubtful; see the notes after them.", "values": {"net_doping_per_cm3": [1e+18, 1e+19, 1e+20, 1e+21], "seebeck_coefficient_microvolt_per_K": {"300 K": [731, 533, 336, 146], "600 K": [803, 605, 407, 211], "900 K": [837, 639, 440, 242]}, "seebeck_coefficient_with_scattering_by_density_of_states_microvolt_per_K": {"300 K": [682, 484, 288, 107], "600 K": [767, 569, 371, 178], "900 K": [811, 613, 415, 218]}, "seebeck_coefficient_by_axis_microvolt_per_K": {"best conducting": {"300 K": [735, 536, 339, 148], "600 K": [802, 604, 406, 209], "900 K": [834, 636, 438, 239]}, "second": {"300 K": [718, 519, 323, 142], "600 K": [816, 618, 420, 229], "900 K": [856, 658, 459, 262]}, "third": {"300 K": [712, 514, 316, 122], "600 K": [786, 587, 389, 194], "900 K": [826, 628, 430, 233]}}, "conductivity_over_relaxation_time_1e18_per_ohm_m_s": {"300 K": [0.0045, 0.044, 0.44, 3.8], "600 K": [0.0028, 0.028, 0.27, 2.5], "900 K": [0.002, 0.02, 0.2, 1.9]}, "conductivity_over_relaxation_time_by_axis_1e18_per_ohm_m_s": {"best conducting": {"300 K": [0.011, 0.11, 1.1, 9.4], "600 K": [0.0069, 0.068, 0.68, 6.2], "900 K": [0.0049, 0.049, 0.48, 4.5]}, "second": {"300 K": [0.0018, 0.018, 0.17, 1.3], "600 K": [0.0011, 0.011, 0.11, 1.0], "900 K": [0.00085, 0.0085, 0.085, 0.81]}, "third": {"300 K": [0.00072, 0.0072, 0.07, 0.55], "600 K": [0.00038, 0.0038, 0.038, 0.33], "900 K": [0.00026, 0.0026, 0.026, 0.23]}}, "fermi_level_below_the_valence_band_top_eV": {"300 K": [-0.16, -0.1, -0.04, 0.03], "600 K": [-0.39, -0.27, -0.15, -0.02], "900 K": [-0.63, -0.45, -0.27, -0.09]}, "conductivity_mass_in_electron_masses": {"300 K": [6.3, 6.3, 6.4, 7.5], "600 K": [10, 10, 10, 11], "900 K": [14, 14, 14, 15]}, "seebeck_mass_in_electron_masses": {"300 K": [6.3, 6.3, 6.3, 5.9], "600 K": [5.5, 5.5, 5.5, 5.3], "900 K": [4.8, 4.8, 4.8, 4.6]}, "highest_power_factor_over_relaxation_time_1e10_W_per_m_K2_s": {"300 K": 8.4, "600 K": 11, "900 K": 11}, "doping_at_that_power_factor_per_cm3": {"300 K": 7e+20, "600 K": 1e+21, "900 K": 1e+21}, "seebeck_coefficient_at_that_power_factor_microvolt_per_K": {"300 K": 179, "600 K": 211, "900 K": 242}, "gap_of_these_bands_eV": 2.49}, "structure": {"cell": {"a": 11.863, "b": 7.425, "c": 6.522, "beta": 90.94}, "sites": [["Ag", "8f", 0.1389, 0.1289, 0.3741], ["P", "8f", 0.1043, 0.2924, 0.8688], ["O", "4e", 0, 0.6158, 0.25], ["O", "8f", 0.0628, 0.177, 0.0388], ["O", "8f", 0.1864, 0.2136, 0.7233], ["F", "8f", 0.1559, 0.4684, 0.9595]], "relaxed_in": "r²SCAN+rVV10", "starting_structure": "a guess, made by putting other elements into another crystal's structure, and relaxing or resizing it with learned potentials"}, "ground_state": {"method": "r²SCAN+rVV10", "program": "dft", "energy_above_hull_meV_per_atom": 2, "magnetic_order": "none"}, "notes_on_the_results": {"notes": ["The holes are so heavy that they may hop rather than move in bands, which the calculation assumes.", "The bands have a gap of 2.49 eV, against a gap of 2.53 eV without spin–orbit coupling.", "Within 0.3 eV of their top, the valence bands have maxima at Γ (one valley), at the zone-boundary point k = (0.5, 0.5, 0) (one valley, 0.11 eV lower) and at a point near k = (0.57, 0, −0.22) (2 valleys, 0.21 eV lower). Here k is in the reciprocal axes of the conventional cell. Valleys with a barrier of under 15 meV between them count as one.", "The highest power factor is sought among the dopings of 10¹⁷ to 10²¹ per cm³ that give the coefficient the carriers' own sign, and leave the Fermi level within 0.5 eV of the gap. At 600 and 900 K it is still rising at one of those limits."]}, "run_times": {"this_property": ["r²SCAN single point (22 atoms, 30 k-points): 13 s on 4 vCPUs (AMD EPYC).", "r²SCAN single point (22 atoms, 144 k-points): 11 s on 16 vCPUs (AMD EPYC).", "r²SCAN single point with band energies (22 atoms, 30 k-points, bands at 77 k-points): 8 s on 16 vCPUs (AMD EPYC).", "r²SCAN single point with band energies (22 atoms, 30 k-points, bands at 5 k-points): 9 s on 4 vCPUs (AMD EPYC).", "r²SCAN+SOC single point with band energies, 3 runs (22 atoms, 30 k-points): from 17 s (bands at 46 k-points) to 26 s (bands at 42 k-points) on 16 vCPUs (AMD EPYC), summing to 69 s.", "BoltzTraP2, band interpolation and Boltzmann transport (22 atoms, 15 bands, 135 irreducible k-points): 5 s on 4 vCPUs (Intel Xeon).", "BoltzTraP2, band interpolation and search for valleys (22 atoms, 15 bands, 135 irreducible k-points): 2 s on 4 vCPUs (Intel Xeon).", "Together these used 25 vCPU-minutes."]}}